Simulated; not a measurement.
{"formula": "TiIrPtAl", "space_group": "I-4m2", "property": "orbital make-up of the electronic states", "method": {"name": "r²SCAN, with Löwdin's projections of the states", "program": "our DFT code", "known_error": "In our tests on 61 crystals, our DFT code and VASP agreed within 0.05 eV on a centre and 1 point on a share nine times in ten, but another choice of orbitals often changes a share by 10 to 60% of itself, and typically moves a centre by 0.1 eV, or by 0.3 for an early metal's d and 0.7 for a metal's p."}, "notes": ["Our DFT code projects the states on free atoms' orbitals, made orthogonal by Löwdin's method, and our own script averages over energy, so counts and shares are approximate.", "A shell's centre is the mean energy of the middle 80% of its filled states, over all its element's atoms, and its marks are the means around their 10% and 90% points. Its count includes its share of the bonds, so a formally empty shell has one too.", "Energies are from the Fermi level, and states are counted down to −12 eV, or −17 for Ti 3d and Al 3p. A shell may have gaps between its marks, so its centre is a mean and needn't be a level. Weight in a distant band can pull a mark far out, and the centre too.", "Densities of states are of both spins, and are converged to about 5%, except beside narrow peaks and in dips. Those at the Fermi level are averaged over about 0.1 eV, so beside a steep edge they take in its tail.", "The rest of the states lies in shells that aren't named, such as most elements' outer s, or in no orbital, as between the atoms. Most metals' empty p shells aren't projected on, so their neighbours' counts and shares take in part of that weight.", "These states are calculated without spin–orbit coupling, which would split Ir 5d and Pt 5d."], "values": {"filled_shells": {"Ti 3d": {"electrons_per_atom": 2.8, "centre_eV": -3.13, "lower_mark_eV": -6.3, "upper_mark_eV": -0.7}, "Ir 5d": {"electrons_per_atom": 8.1, "centre_eV": -3.63, "lower_mark_eV": -6.1, "upper_mark_eV": -1.9}, "Pt 5d": {"electrons_per_atom": 8.9, "centre_eV": -4.72, "lower_mark_eV": -6.4, "upper_mark_eV": -2.4}, "Al 3p": {"electrons_per_atom": 2.4, "centre_eV": -4.5, "lower_mark_eV": -7.6, "upper_mark_eV": -1.2}}, "states_at_the_fermi_level_per_eV_per_atom": 0.13, "mean_states_per_eV_per_atom_in_ranges_from_the_fermi_level": {"−1.5 to 0 eV": 0.3, "−0.3 to 0 eV": 0.18, "0 to 0.3 eV": 0.19, "0 to 1.5 eV": 0.97}, "shares_at_the_fermi_level_percent": {"Ti 3d": 49, "Pt 5d": 16, "Al 3p": 13, "Ir 5d": 11, "the rest": 11}, "states_at_the_fermi_level_per_eV_per_atom_of_its_element": {"Ti 3d": 0.26, "Ir 5d": 0.058, "Pt 5d": 0.082, "Al 3p": 0.069}}, "structure": {"cell": {"a": 4.007, "c": 7.249}, "sites": [["Ti", "2a", 0, 0, 0], ["Ir", "2c", 0, 0.5, 0.25], ["Pt", "2d", 0, 0.5, 0.75], ["Al", "2b", 0, 0, 0.5]], "relaxed_in": "r²SCAN", "starting_structure": "a calculated one from the Alexandria database"}, "ground_state": {"method": "r²SCAN", "program": "our DFT code", "energy_above_hull_meV_per_atom": 8, "magnetic_order": "none"}, "notes_on_the_results": {"notes": ["Within 1.5 eV of the Fermi level the density of states, per eV and atom and averaged over about 0.1 eV, is highest (1.89) at +1.05 eV. It stays above half of that from +0.88 to +1.38 eV. Within 1.5 eV of the Fermi level it is lowest (0.11) at +0.10 eV."]}, "run_times": {"this_property": ["Our DFT code, r²SCAN single point with density of states (4 atoms, 10×10×10 k-mesh, 19×19×19 k-mesh for the density of states): 43 s on 4 vCPUs (AMD EPYC)."]}}